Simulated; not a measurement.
{"formula": "HfTe5", "space_group": "Cm", "property": "refractive index and optical absorption", "method": {"name": "r²SCAN+rVV10 by independent particles, moved to HSE06's gap, without excitons, local fields, phonons or spin–orbit coupling", "program": "dft", "known_error": "In our test on PbTe, whose gap spin–orbit coupling nearly closes, this method falsely made it a solar cell of 28% efficiency."}, "notes": ["Local fields would lower the index and the absorption most for light polarised perpendicular to its layers. In our tests on four layered semiconductors, that index less the one within the layers was 0.2 to 0.6 too high, so a large birefringence may be half the real one, and a small one many times too small or of the wrong sign. If p, d or f levels of Te form a band edge, spin–orbit coupling mixes them, which can shrink the spread between polarisations.", "Coordinates of k are in the reciprocal axes of the conventional cell.", "The remaining notes are on the crystal's structure and ground state.", "With spin–orbit coupling a gap in r²SCAN+rVV10 is usually too narrow, so it needn't be nearer the real one than the gap without."], "caution": "Some of these results are doubtful; see the notes after them.", "values": {"refractive_index_at_long_wavelengths": 4.8, "electronic_permittivity": 23.0, "refractive_index_at_589_nm": 3.53, "refractive_index_at_589_nm_by_polarisation": {"along a": 3.84, "along b": 3.62, "perpendicular to the ab plane": 3.78}, "birefringence_at_long_wavelengths": 2.556, "birefringence_at_589_nm": 0.222, "abbe_number": null, "onset_of_direct_absorption_at_1_per_μm_eV": 0.91, "onset_above_band_gap_eV": 0.36, "onset_of_direct_absorption_at_10_per_μm_eV": 1.08, "direct_absorption_at_589_nm_per_μm": 65, "efficiency_of_an_ideal_solar_cell_0.5_μm_thick_by_direct_absorption_percent": 13.0}, "structure": {"cell": {"a": 13.874, "b": 3.976, "c": 8.917, "beta": 127.69}, "sites": [["Hf", "2a", 0, 0, 0], ["Te", "2a", 0.0571, 0, 0.7318], ["Te", "2a", 0.3647, 0, 0.6854], ["Te", "2a", 0.5145, 0, 0.259], ["Te", "2a", 0.695, 0, 0.1925], ["Te", "2a", 0.7539, 0, 0.9136]], "relaxed_in": "r²SCAN+rVV10", "starting_structure": "a calculated one from the Alexandria database"}, "ground_state": {"method": "r²SCAN+rVV10", "program": "dft", "energy_above_hull_meV_per_atom": 40, "magnetic_order": "none"}, "notes_on_the_results": {"notes": ["Spin–orbit coupling takes much of HSE06's least direct gap, so this spectrum, which lacks it, may be far from the real one.", "Every transition is moved up by 0.19 eV, which makes the least direct gap 0.87 eV, as in HSE06. The band gap in HSE06 is 0.54 eV, and without phonons nothing is absorbed between the two.", "The transition across r²SCAN+rVV10's least direct gap, at the zone-boundary point k = (1, 0, −0.5), is allowed: its Kane energy 2|p|²/m is 1.87 eV, as a mean over polarisations.", "Some polarisation reaches 1 per μm at 0.88 eV, and at 1.16 eV all of them do, a spread of 0.28 eV. The first polarisation lies along a and the last nearly perpendicular to the ab plane, 87° apart.", "Up to 8 eV, the mean ε₂, smoothed, has a peak of 32 at 1.3 eV.", "Light of 589 nm lies above the direct gap, so the index there is the real part of a complex one, which we haven't tested and which can change fast with the wavelength. The mean index doesn't rise from 656 nm to 486, where it is 4.15 and 2.75, so it has no Abbe number.", "Sunlight (AM1.5G) offers 65.2 mA/cm² above the band gap of 0.54 eV, of which a film 500 nm thick on a mirror, with no reflection at its front, absorbs 51.6 by direct transitions. With only the radiative loss of a perfect absorber with that gap, a film's efficiency would be 13.0%.", "Spin–orbit coupling, which is left out, narrows the least direct gap by 0.37 eV, and may move the onsets by as much. A solar cell's efficiency could be far from this one.", "The onsets share the error of HSE06's gap. In our tests on 27 semiconductors to which it gave under 1 eV, HSE06 missed the measured gap by 0.2 eV on average.", "The remaining notes are on the crystal's structure and ground state.", "The crystal lies 40 meV per atom above another structure of this formula, a measured one (COD 1527386) in space group Cmcm.", "In r²SCAN+rVV10, a gap as narrow as this crystal's is often half the real one, or less."]}, "run_times": {"this_property": ["HSE06 single point with band energies (6 atoms, 81 k-points, bands at 8 k-points): 43 s on 16 vCPUs (AMD EPYC).", "r²SCAN+rVV10 single point with independent-particle optics, 2 runs (6 atoms, 160 k-points): 48 s (1 k-point for the optics, 16 empty bands) and 9.5 min (40 empty bands) on 4 vCPUs (AMD EPYC).", "Together these used 53 vCPU-minutes."]}}